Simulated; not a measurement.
{"material": "amorphous C₇₄H₁₉B₇ at 2.886 g/cm³", "family": "covalent amorphous films", "design": {"base": "C", "second": "H", "second_percent": 19, "third": "B", "third_percent": 7, "fourth": null, "fourth_percent": 0, "packing": 97}, "nominal_atomic_percent": {"B": 7.0, "C": 74.0, "H": 19.0}, "method": "Learned potentials (NEPs) cooled 6 melts of about 116 atoms (starting temperature 4000 K) at 8.8 to 560 K/ps, at the design's density. Of several coolings of each, the amorphous one of lowest energy was annealed by the learned potential PET-MAD. The amorphous ones were 6 from NEP89. r²SCAN+rVV10 then relaxed each glass's atoms at 0 K. Springs hindered gas molecules from forming while it was hot, and where there is Si they also hinder any O from bonding to C or H. The density is an input. So fast a quench leaves far more dangling bonds than a real film has, and the composition may really crystallise or unmix. VASP then calculated the cells in r²SCAN+rVV10 at one k-point, without spin. A cell counts as relaxed if no force is over 0.15 eV/Å. A learned potential proposes how the ions follow a strain or a field, and directions in which it slides are pinned. That can leave one cell's modulus a fifth too high. The moduli are Voigt's averages, an upper bound. Neighbours are counted within 0.4 Å of the sum of their covalent radii but not across four-membered rings, and their means are over the atoms other than hydrogen. The mean bond length averages each kind of bond's median, and leaves out bonds to hydrogen. The formation energy is from the elements' crystals and molecules, whose runs had their own cutoff and k-meshes, with no correction. The electrons' responses are plain r²SCAN's. The spectrum is of independent electrons on a finer mesh, with the empty bands raised by HSE06's shift. The index is at 633 nm, from ε∞ in a finite field, with that spectrum's dispersion. A defect's absorption can pull a cell's index below √ε∞.", "check_against_measurements": {"summary": "Against measurements on deposited films, at their measured densities, this method's mean error, and its root-mean-square error in a change, were: Young's modulus 15% high and 31% (9 cases, and 4 with no value); index 31% high and 76% (10 cases, and 7 with no value); dielectric constant κ 4% low and 23% (13 cases, and 1 with no value). Over amorphous materials of all sorts, they were 1% high and 2% for 50 bond lengths, and 1% high and 13% for 53 coordination numbers. The index did no better than predicting no change. No formation energy or thermal conductivity was compared.", "properties": {"Young's modulus": {"bar": "missed, with an error in a change of 31%, against a bar of 22% and 143% for predicting no change", "least_change_taken_as_resolved": "37%"}, "dielectric constant κ": {"bar": "missed, with an error in a change of 23%, against a bar of 15% and 40% for predicting no change", "least_change_taken_as_resolved": "27%"}, "mean bond length": {"bar": "missed, with an error in a change of 2.7% among films, against a bar of 2% and 22% for predicting no change", "least_change_taken_as_resolved": "4%"}, "mean coordination number": {"bar": "missed, with an error in a change of 13% (15% among films), against a bar of 10% and 69% for predicting no change", "least_change_taken_as_resolved": "17%"}}, "failed": {"refractive index": "an error in a change of 76%, against a bar of 3.5% and 18% for predicting no change"}}, "density_g_per_cm3": {"mean": 2.886, "standard_error": 0.0, "cells": 6}, "youngs_modulus_gpa": {"mean": 588.739, "standard_error": 9.773, "cells": 6}, "mean_coordination": {"mean": 3.779, "standard_error": 0.019, "cells": 6}, "mean_bond_length_angstrom": {"mean": 1.526, "standard_error": 0.002, "cells": 6}, "formation_energy_ev_per_atom": {"mean": 0.438, "standard_error": 0.006, "cells": 6}, "pressure_gpa": {"mean": 22.608, "standard_error": 1.686, "cells": 6}, "reuss_lower_bound_on_youngs_modulus_gpa": 567.051, "neighbours": {"B": {"B": {"number": 0.167, "median_distance_angstrom": 1.755}, "C": {"number": 3.312, "median_distance_angstrom": 1.585}, "H": {"number": 0.229, "median_distance_angstrom": 1.248}}, "C": {"B": {"number": 0.31, "median_distance_angstrom": 1.585}, "C": {"number": 3.228, "median_distance_angstrom": 1.513}, "H": {"number": 0.248, "median_distance_angstrom": 1.084}}, "H": {"B": {"number": 0.083, "median_distance_angstrom": 1.248}, "C": {"number": 0.962, "median_distance_angstrom": 1.084}}}, "notes_on_the_results": {"remarks": ["Cell 1 gave no response to a field. Its gap in r²SCAN is under 0.25 eV, which is too narrow for a finite field.", "Cell 2 gave no response to a field. Its gap in r²SCAN is under 0.25 eV, which is too narrow for a finite field.", "Cell 3 gave no response to a field. Its ε∞ was very uneven or far too large, as a level in the gap can make it, and is left out.", "Cell 4 gave no response to a field. Its ε∞ was very uneven or far too large, as a level in the gap can make it, and is left out.", "HSE06's highest filled and lowest empty levels at Γ, which may be a defect's, lie 0.55, 0.35, 1.18, 0.35 eV apart in the cells. It puts the six levels on each side of the gap 0.69 eV further apart, on average, than r²SCAN does."]}, "run_times": ["melt and quenches on learned NEPs in LAMMPS, and an anneal on PET-MAD-S 1.6, 6 runs (115 to 116 atoms): 4,013 to 4,430 s each on 4 vCPUs (Intel Xeon).", "r²SCAN+rVV10 relaxation in VASP, 6 runs (115 to 116 atoms): 271 to 798 s each on 16 vCPUs (AMD EPYC, Intel Xeon).", "r²SCAN response to a field in VASP, with no result, 2 runs: 30 to 42 s each on 16 vCPUs (Intel Xeon).", "r²SCAN+rVV10 elastic constants in VASP, 6 runs (115 to 116 atoms): 377 to 815 s each on 16 vCPUs (AMD EPYC, Intel Xeon).", "HSE06 levels in VASP, 4 runs (115 to 116 atoms): 46 to 394 s each on 16 vCPUs (AMD EPYC, Intel Xeon).", "r²SCAN optical spectrum in VASP, 4 runs (115 to 116 atoms): 148 to 366 s each on 16 vCPUs (AMD EPYC, Intel Xeon).", "r²SCAN response to a field in VASP, 2 runs (115 to 116 atoms): 320 to 1,277 s each on 16 vCPUs (AMD EPYC, Intel Xeon).", "r²SCAN+rVV10 force constants in VASP, with no result: 407 s on 16 vCPUs (AMD EPYC).", "r²SCAN+rVV10 force constants in VASP (116 atoms): 385 s on 16 vCPUs (Intel Xeon)."]}